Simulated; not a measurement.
{"formula": "Cs2RbPaF8", "space_group": "I-4m2", "property": "orbital make-up of the electronic states", "method": {"name": "r²SCAN, with Löwdin's projections of the states", "program": "our DFT code", "known_error": "In our tests on 61 crystals, our DFT code and VASP agreed within 0.05 eV on a centre and 1 point on a share nine times in ten, but another choice of orbitals often changes a share by 10 to 60% of itself, and typically moves a centre by 0.1 eV, or by 0.3 for an early metal's d and 0.7 for a metal's p."}, "notes": ["Our DFT code projects the states on free atoms' orbitals, made orthogonal by Löwdin's method, and our own script averages over energy, so counts and shares are approximate.", "A shell's centre is the mean energy of the middle 80% of its filled states, over all its element's atoms, and its marks are the means around their 10% and 90% points. Its count includes its share of the bonds, so a formally empty shell has one too.", "What a shell has below the lowest energy that is counted, as in the 2s bands of N, O and F, is left out, so its count can be short.", "Energies are from the valence-band top, and states are counted down to −12 eV, or −17 for Cs 5p and Rb 4p. A shell may have gaps between its marks, so its centre is a mean and needn't be a level. Weight in a distant band can pull a mark far out, and the centre too.", "In reality the 5f states of Pa are much changed by spin–orbit coupling and by correlation, which are left out, so their figures are only a rough guide.", "The shares of the highest filled and the lowest empty state are means over any states that are degenerate with them. Those within 0.3 eV can differ, since a flatter band nearby can outweigh that state.", "The rest of the states lies in shells that aren't named, such as most elements' outer s, or in no orbital, as between the atoms. Most metals' empty p shells aren't projected on, so their neighbours' counts and shares take in part of that weight.", "The empty d shell of Cs isn't projected on, so the other atoms' shares take in part of that weight.", "The d shell of Pa is wide enough to take in part of the neighbours' states, so its weight in the filled states can be too high.", "These states are calculated without spin–orbit coupling, which would split Cs 5p and Rb 4p.", "The remaining notes are on the crystal's structure and ground state.", "Few compounds of Pa have been made, so a missing competing phase is likelier than usual.", "Where empty 5f levels set the gap, that in r²SCAN can be far narrower than a hybrid functional's, and we haven't tested it against measurement.", "With spin–orbit coupling a gap in r²SCAN is usually too narrow, so it needn't be nearer the real one than the gap without."], "structure": {"cell": {"a": 6.458, "c": 12.291}, "sites": [["Cs", "2a", 0, 0, 0], ["Cs", "2c", 0, 0.5, 0.25], ["Rb", "2b", 0, 0, 0.5], ["Pa", "2d", 0, 0.5, 0.75], ["F", "16j", 0.1955, 0.2992, 0.6457]], "relaxed_in": "r²SCAN", "starting_structure": "a calculated one from the Alexandria database"}, "values": {"filled_shells": {"Cs 5p": {"electrons_per_atom": 5.9, "centre_eV": -4.24, "lower_mark_eV": -4.6, "upper_mark_eV": -2.5}, "Rb 4p": {"electrons_per_atom": 6.0, "centre_eV": -6.84, "lower_mark_eV": -6.9, "upper_mark_eV": -6.8}, "Pa 6d": {"electrons_per_atom": 1.3, "centre_eV": -2.34, "lower_mark_eV": -3.1, "upper_mark_eV": -2.0}, "Pa 5f": {"electrons_per_atom": 1.3, "centre_eV": -1.28, "lower_mark_eV": -1.9, "upper_mark_eV": -0.5}, "F 2p": {"electrons_per_atom": 5.5, "centre_eV": -1.11, "lower_mark_eV": -2.5, "upper_mark_eV": -0.2}}, "shares_within_0.3_eV_of_the_valence_band_top_percent": {"F 2p": 98, "the rest": 2}, "shares_within_0.3_eV_of_the_conduction_band_bottom_percent": {"Pa 5f": 90, "F 2p": 8, "the rest": 2}, "shares_of_the_highest_filled_state_percent": {"F 2p": 98, "the rest": 2}, "shares_of_the_lowest_empty_state_percent": {"Pa 5f": 91, "F 2p": 7, "the rest": 3}}, "ground_state": {"method": "r²SCAN", "program": "our DFT code", "energy_above_hull_meV_per_atom": 7, "magnetic_order": "none"}, "notes_on_the_results": {"notes": ["The highest energy at which Cs 5p holds most of the states is −4.04 eV, and the next band begins 1.45 eV above that. The highest energy at which Rb 4p holds most of the states is −6.79 eV, and the next band begins 2.15 eV above that."]}, "run_times": {"this_property": ["Our DFT code, r²SCAN single point with density of states (12 atoms, 5×5×5 k-mesh, 10×10×10 k-mesh for the density of states): 40 s on 16 vCPUs (Intel Xeon)."]}}